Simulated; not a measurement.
{"formula": "Eu9MgB20O41S2", "space_group": "P6_3/m", "property": "relaxed structure and ground state", "method": {"name": "BLYP", "program": "dft", "in_general": "The crystal is relaxed with density functional theory in a plane-wave PAW code, using BLYP, a GGA functional, with spin. DFT starts from a learned potential's guess (PET-MAD or PET-OMat) where that lies near the starting structure, and from the starting structure too where the guess goes far. A few collinear magnetic orders are tried wherever a moment survives, and the relaxation keeps the starting symmetry unless such an order lowers it. All this is at 0 K, for perfectly ordered crystals, without zero-point energy, spin–orbit coupling, a Hubbard U or long-range dispersion forces.", "caveats": ["The ground state's runs didn't search the filling of the open d or f shell, so a state of lower energy, perhaps with a gap, may have been missed."]}, "notes": ["Eu's 4f electrons are in the valence. Functionals often place such levels poorly, and we haven't tested BLYP on them."], "caution": "Some of these results are doubtful; see the notes after them.", "structure": {"cell": {"a": 8.433, "c": 25.492}, "sites": [["Eu", "6h", 0.0847, 0.3193, 0.25], ["Eu", "12i", 0.1128, 0.7698, 0.6005], ["Mg", "2b", 0, 0, 0], ["B", "4f", "1/3", "2/3", 0.5261], ["B", "12i", 0.1375, 0.5026, 0.7], ["B", "12i", 0.1344, 0.7288, 0.0404], ["B", "12i", 0.1456, 0.6293, 0.1354], ["O", "4f", "1/3", "2/3", 0.5831], ["O", "6h", 0.423, 0.3917, 0.25], ["O", "12i", 0.0258, 0.3976, 0.6559], ["O", "12i", 0.0802, 0.8538, 0.0529], ["O", "12i", 0.1166, 0.5992, 0.077], ["O", "12i", 0.1808, 0.6969, 0.6962], ["O", "12i", 0.1864, 0.4831, 0.1525], ["O", "12i", 0.2016, 0.7277, 0.5093], ["S", "4e", 0, 0, 0.1854]], "relaxed_in": "BLYP", "starting_structure": "a measured one from the Crystallography Open Database", "before_relaxation": {"space_group": "P6_3/m", "cell": {"a": 8.271, "c": 24.919}, "sites": [["Eu", "6h", 0.0898, 0.3155, 0.25], ["Eu", "12i", 0.1081, 0.7729, 0.6038], ["Mg", "2b", 0, 0, 0], ["B", "4f", "1/3", "2/3", 0.5313], ["B", "12i", 0.1357, 0.5019, 0.6999], ["B", "12i", 0.1386, 0.7328, 0.0377], ["B", "12i", 0.1447, 0.628, 0.1318], ["O", "4f", "1/3", "2/3", 0.5886], ["O", "6h", 0.4254, 0.3911, 0.25], ["O", "12i", 0.0259, 0.3968, 0.6538], ["O", "12i", 0.0858, 0.8592, 0.0527], ["O", "12i", 0.1127, 0.5926, 0.0728], ["O", "12i", 0.1796, 0.6971, 0.6939], ["O", "12i", 0.1845, 0.4806, 0.1484], ["O", "12i", 0.2042, 0.734, 0.5132], ["S", "4e", 0, 0, 0.1711]]}}, "values": {"volume_Å3_per_atom": 10.75, "density_g_per_cm3": 4.93, "formation_energy_eV_per_atom": -2.722, "band_gap_eV": 0.0, "magnetic_order": "ferromagnetic", "net_spin_moment_μB_per_formula_unit": 57.0, "largest_atomic_spin_moment_μB": 6.36}, "measured": ["The calculation began from the structure of COD 4127432 (Chi et al., Journal of the American Chemical Society, 2019, doi:10.1021/jacs.9b04627)."], "notes_on_the_results": {"notes": ["Relaxed Eu₉MgB₂₀O₄₁S₂: space group P6_3/m, 146 atoms in the primitive cell, 10.75 Å³ per atom, 4.93 g/cm³", "Neighbours: Eu1 has 6 O at 2.57 to 2.79 Å and 2 S at 2.92 Å [3 more O at 3.43 to 3.50 Å]. Eu2 has 8 O at 2.44 to 2.79 Å and 1 S at 3.35 Å [2 more O at 3.18 to 3.25 Å]. Mg has 6 O at 2.15 Å [MgO₆ octahedron, angles 85 to 95°]. B1, B2 and B4 have 4 O at 1.44 to 1.51 Å. B3 has 3 O (1 at 1.38 and 2 at 1.39 Å). O1 has 1 B at 1.45 Å and 3 Eu at 2.46 Å. O2, O6 and O7 have 2 B at 1.49 to 1.51 Å (114 to 126° apart) and 2 Eu at 2.57 to 2.79 Å. O3 and O8 have 2 B at 1.39 to 1.50 Å (130 to 132° apart) and 1 Eu at 2.44 to 2.52 Å. O4 has 1 B at 1.38 Å, 1 Mg at 2.15 Å and 2 Eu at 2.51 and 2.60 Å. O5 has 2 B at 1.39 and 1.51 Å (126° apart) and 1 Eu at 2.79 Å. S has 6 Eu (3 at 2.92 and 3 at 3.35 Å). The shortest Eu–B distance is 3.07 Å and Eu–Mg 3.62 Å.", "DFT ends in this structure both from the starting structure and from a learned potential's guess.", "Formation energy: −2.722 eV per atom, from bcc Eu (space group Im-3m, antiferromagnetic in BLYP), hcp Mg (space group P6_3/mmc), α-rhombohedral B (space group R-3m), O₂ molecules and orthorhombic S₈ (space group Fddd).", "A moment of about 6 μB marks Eu as trivalent, or nearly so. The real trivalent ion has no moment in its ground state, since its orbital moment, which is left out here, cancels its spin. Functionals also tend to put its one empty majority-spin 4f level too low, which can make a gap far too narrow.", "Magnetism: undecided, since a doubled cell would be over our limit of 160 atoms, and so no order that alternates from cell to cell was tried. The results here are for the lowest order that was found without doubling the cell, which is ferromagnetic, with a net moment of 57.00 μB per formula unit (μ₀M = 0.846 T). There too, the lowest states are too close to rank with confidence. The pairs that S bridges at over 140° are Eu–S–Eu at 6.16 Å (158°). The moments within atomic spheres, whose radii are about 0.4 of each atom's shortest bond and so grow with it, are Eu1 6.36, Eu2 6.23, O1 −0.04, S −0.25 μB.", "This is the lowest state found from 77 collinear starts. On the structure relaxed from parallel spins, rougher runs with fewer k-points give the states these energies in meV per Eu, by the share of pairs that are opposed: parallel, 0; none of Eu1–Eu2 at 4.08 Å, all of Eu2–Eu2 at 5.72 Å and none of Eu1–Eu2 at 6.16 Å, +0.3; 1/4 of Eu1–Eu2 at 4.08 Å, half of Eu2–Eu2 at 5.72 Å and 1/4 of Eu1–Eu2 at 6.16 Å, +2.3; all of Eu1–Eu2 at 4.08 Å, none of Eu2–Eu2 at 5.72 Å and all of Eu1–Eu2 at 6.16 Å, +8.7. With the full k-points, and relaxed only where that promised a gain, the best other state lies 0.3 meV per Eu higher. The list leaves out further states, from +3.5 up.", "Band gap (BLYP): none, or under 0.05 eV. Its Fermi level lies about 0.2 eV below a gap of about 2.9 eV, with 12 holes between them for every 146 atoms. The density of states at the Fermi level, averaged over about 0.1 eV, is 0.81 per eV per atom. Its spin polarisation is 100%, in favour of the majority spin. It is a half-metal: the minority spin has a gap of 4.05 eV, with the Fermi level 0.55 eV above the gap's lower edge."], "on_the_method": {"caveats": ["A moment of about 6 μB marks Eu as trivalent, or nearly so. The real trivalent ion has no moment in its ground state, since its orbital moment, which is left out here, cancels its spin. Functionals also tend to put its one empty majority-spin 4f level too low, which can make a gap far too narrow."]}}, "run_times": {"this_calculation": ["The learned potential PET-OMat, first guess at the structure, which DFT may not use (146 atoms): 31 s on 4 vCPUs (AMD EPYC).", "BLYP single point, 82 runs (146 atoms, spin-polarised): from 55 s (9 k-points) to 16 min (32 k-points, light settings) on 16 vCPUs, summing to 7.9 h.", "BLYP relaxation, 2 runs (146 atoms, spin-polarised): 4.9 min (50 k-points, 9 steps) and 6.1 min (32 k-points, 7 steps) on 16 vCPUs (AMD EPYC).", "BLYP single point with band energies, 2 runs (146 atoms, 72 k-points, spin-polarised): 6.4 min (bands at 48 k-points) and 7.7 min (bands at 27 k-points) on 16 vCPUs (Intel Xeon).", "Together these used 133 vCPU-hours."]}}